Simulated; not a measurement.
{"formula": "Y2BiFeO7", "space_group": "Imma", "property": "magnetocrystalline anisotropy and orbital moments", "method": {"name": "r²SCAN with spin–orbit coupling, in the projected form, by second variation, without the spins' canting", "program": "dft", "known_error": "On insulators with first-row d³ or high-spin d⁵ ions in our tests, it missed the measured anisotropy by up to 0.35 meV per magnetic atom. On eight of those in the DFT code, second variation missed by up to 0.13 meV, which was half of that crystal's measured value, and gave the wrong sign for one with a tiny anisotropy. r²SCAN has no unique form for spins that can tilt. On 60 random magnets with small cells, in the DFT code but with older PAW data and coarser k-meshes, the spin–orbit part in its multicollinear form, which we trust less, differed from the projected form's by a median of 21%, and had the other sign for 6."}, "notes": ["With so heavy an element, second variation can be a third off a self-consistent result.", "The anisotropy is for 0 K, and includes the dipolar energy. We haven't tested the orbital moments against measurements.", "An element's sites are numbered as they come in the structure.", "The remaining notes are on the crystal's structure and ground state.", "In our tests on oxides, the gap in r²SCAN with a U missed measured ones by 0.5 eV on average, and was about as often too wide as too narrow.", "r²SCAN+U can choose the wrong magnetic order, or give one to a crystal that really has none."], "values": {"anisotropy_constant_MJ_per_m3": 0.13, "anisotropy_energy_meV_per_magnetic_atom": 0.11, "easy_axis": "b", "hard_axis": "a", "direction_is_clear_of_the_known_error": false, "orbital_moments_μB": {"spins along b": {"Fe": 0.017}, "spins along c": {"Fe": 0.015}}}, "structure": {"cell": {"a": 7.291, "b": 7.432, "c": 10.373}, "sites": [["Y", "4a", 0, 0, 0], ["Y", "4c", 0.25, 0.25, 0.25], ["Bi", "4b", 0, 0, 0.5], ["Fe", "4d", 0.25, 0.25, 0.75], ["O", "4e", 0, 0.25, 0.1243], ["O", "4e", 0, 0.25, 0.4034], ["O", "4e", 0, 0.25, 0.8293], ["O", "16j", 0.2165, 0.0379, 0.6265]], "relaxed_in": "r²SCAN+U (U = 2.5 eV on Fe)", "starting_structure": "a guess, made by putting other elements into another crystal's structure, and relaxing or resizing it with learned potentials"}, "ground_state": {"method": "r²SCAN+U", "program": "dft", "energy_above_hull_meV_per_atom": 20, "magnetic_order": "antiferromagnetic"}, "notes_on_the_results": {"notes": ["In the calculated order, spins are opposed in all of the Fe–Fe pairs at 3.65 Å. The real crystal's pattern can be another.", "Spin–orbit coupling is added to the collinear state by second variation. In r²SCAN the spin moments within atomic spheres are Fe ±3.88, O4 ±0.06 μB. This calculation leaves out the U, so its moments and gap differ from the ground state's. Without spin–orbit coupling, and on a rough k-mesh, the gap is about 0.7 eV.", "The easiest direction comes out as b. Spins along c cost 0.110 meV per magnetic atom more, and along a, the hardest, 0.227. The barrier between the first two is K = 0.126 MJ/m³. In our tests on insulators semilocal functionals have missed by as much as this K, so which direction is easiest is in some doubt.", "In meV per magnetic atom, the energy along c less that along b is made of +0.101 from spin–orbit coupling in second variation and +0.010 from the dipolar fields between the atoms (without a sample's shape). Half the change in each element's spin–orbit energy is Y +0.005, Bi +0.032, Fe +0.059, O +0.003. That splits what two elements cause together equally between them, and would add up to the first part if second order were exact.", "Orbital moments are means over a site's atoms, projected on orthogonalised (Löwdin) atomic orbitals, in second variation, and positive where parallel to the atom's spin.", "The dipolar part is summed over the spin density of the run without spin–orbit coupling. It leaves out each atom's field on itself, taking an atom to be all the points that lie nearest to it. With touching spheres as the atoms, it would be +0.005 meV per magnetic atom, in place of +0.010.", "In its projected form, r²SCAN sees the spin density only along the direction that is being tested, so a tilt of the spins away from that direction has no exchange field. Symmetry lets the spins cant when they lie along some of these directions. The projected form leaves out the energy of that canting, which can exceed the whole anisotropy, and reverse its sign. Second variation in the multicollinear form, which includes canting but can also give an ion a false anisotropy, above all one of spin ½, would make the whole energy along c less that along b +0.091 meV per magnetic atom, in place of +0.110.", "The finest k-mesh has 512 points, with a smearing of 0.05 eV. The directions are compared by their free energies at that smearing. The PAW data and the cutoff, of 594 eV, are the defaults of the DFT code."]}, "run_times": {"this_property": ["r²SCAN single point, 2 runs (22 atoms, spin-polarised): 56 s (45 k-points) and 87 s (4×4×4 k-mesh) on 8 vCPUs (Intel Xeon).", "NumPy and SciPy, dipolar sum over the spin density: 34 s on 8 vCPUs (Intel Xeon).", "r²SCAN single point with force-theorem magnetic anisotropy, continued from the converged state, 2 runs (22 atoms, 4×4×4 k-mesh, 8×8×8 k-mesh for the non-self-consistent bands, spin-polarised): 14 to 17 min each on 8 vCPUs (Intel Xeon).", "Together these used 4.6 vCPU-hours."]}}